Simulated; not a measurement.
{"formula": "La4O4BrCl3", "space_group": "P4mm", "property": "effective masses", "method": {"name": "r²SCAN without spin–orbit coupling or phonons, as the bare bands' conductivity masses, averaged over each edge's carriers at 300 K", "program": "The DFT code and BoltzTraP2 26.3.1", "known_error": "In our tests against HSE06 with spin–orbit coupling, r²SCAN's mean masses were 8% off for the electrons of 12 semiconductors and 13% off for the holes of nine, which were mostly too light."}, "notes": ["A carrier's mass is the harmonic mean over directions.", "The distance to the next band is the least at one k-point, among the states within 0.1 eV of the edge.", "The remaining notes are on the crystal's structure and ground state.", "The gap in r²SCAN is typically 20 to 30% too narrow, by our tests."], "values": {"electron_mass_mₑ": 0.91, "electron_masses_by_direction_mₑ": {"in the ab plane": 0.71, "along c": 2.0}, "electron_density_of_states_mass_mₑ": 0.91, "effective_density_of_conduction_states_at_300_K_per_cm3": 2.2e+19, "conduction_bottom_at": "Γ", "distance_to_the_next_conduction_band_eV": 0.15, "hole_mass_mₑ": 2.5, "hole_masses_by_direction_mₑ": {"in the ab plane": 1.9, "along c": 6.0}, "hole_density_of_states_mass_mₑ": 4.8, "effective_density_of_valence_states_at_300_K_per_cm3": 2.7e+20, "valence_top_at": "Γ", "distance_to_the_next_valence_band_eV": 0.0}, "structure": {"cell": {"a": 4.124, "c": 14.239}, "sites": [["La", "1a", 0, 0, 0], ["La", "1a", 0, 0, 0.4871], ["La", "1b", 0.5, 0.5, 0.1696], ["La", "1b", 0.5, 0.5, 0.6571], ["O", "2c", 0.5, 0, 0.0855], ["O", "2c", 0.5, 0, 0.5727], ["Br", "1a", 0, 0, 0.7639], ["Cl", "1a", 0, 0, 0.2656], ["Cl", "1b", 0.5, 0.5, 0.3938], ["Cl", "1b", 0.5, 0.5, 0.9049]], "relaxed_in": "r²SCAN", "starting_structure": "a calculated one from the Materials Project"}, "ground_state": {"method": "r²SCAN", "program": "dft", "energy_above_hull_meV_per_atom": 3, "magnetic_order": "none"}, "notes_on_the_results": {"notes": ["Two bands meet at the valence top, to within 5 meV."]}, "run_times": {"this_property": ["r²SCAN single point with band energies (12 atoms, 36 k-points, bands at 30 k-points): 24 s on 4 vCPUs (Intel Xeon).", "r²SCAN single point with band energies, 5 runs (12 atoms, 36 k-points): from 18 s (bands at 146 k-points) to 74 s (bands at 320 k-points) on 16 vCPUs (Intel Xeon), summing to 3.3 min.", "BoltzTraP2, band interpolation and Boltzmann transport (12 atoms, 8 bands, 539 irreducible k-points): 12 s on 4 vCPUs (AMD EPYC).", "Together these used 55 vCPU-minutes."]}}